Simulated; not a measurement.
{"formula": "Sr3Ca5Mn8O23", "space_group": "Pm", "property": "orbital make-up of the electronic states", "method": {"name": "r²SCAN+U (U = 1.7 eV on Mn), with Löwdin's projections of the states", "program": "our DFT code", "known_error": "In our tests on eleven compounds of Cr to Ni, VASP's U, which acts on other orbitals than our DFT code's, gave the d states 1 to 9 points more of the valence edge, in one made the lowest empty state another band's, and moved the d states' centre up by up to 0.4 eV and the anion's p down by up to 0.6 in the five where those were compared, while another choice of orbitals often changes a share by 10 to 60% of itself."}, "notes": ["Our DFT code projects the states on free atoms' orbitals, made orthogonal by Löwdin's method, and our own script averages over energy, so counts and shares are approximate.", "A shell's centre is the mean energy of the middle 80% of its filled states, over all its element's atoms, and its marks are the means around their 10% and 90% points. Its count includes its share of the bonds, so a formally empty shell has one too.", "What a shell has below the lowest energy that is counted, as in the 2s bands of N, O and F, is left out, so its count can be short.", "Energies are from the Fermi level, and states are counted down to −12 eV. A shell may have gaps between its marks, so its centre is a mean and needn't be a level. Weight in a distant band can pull a mark far out, and the centre too.", "The U lowers the filled states of the shell that it acts on and raises the empty ones, so these figures depend on its size.", "Densities of states are of both spins, and are converged to about 5%, except beside narrow peaks and in dips. Those at the Fermi level are averaged over about 0.1 eV, so beside a steep edge they take in its tail.", "The rest of the states lies in shells that aren't named, such as most elements' outer s, or in no orbital, as between the atoms. Most metals' empty p shells aren't projected on, so their neighbours' counts and shares take in part of that weight.", "The empty d shells of Sr and Ca are projected on for the shares, and not for the counts.", "The d shells of Sr and Ca are wide enough to take in part of the neighbours' states, so their weight at the Fermi level can be too high.", "The remaining notes are on the crystal's structure and ground state.", "r²SCAN+U can choose the wrong magnetic order, or give one to a crystal that really has none."], "caution": "The crystal's structure or ground state is in some doubt; see the notes after the results.", "structure": {"cell": {"a": 7.504, "b": 7.69, "c": 7.488, "beta": 89.88}, "sites": [["Sr", "1a", 0, 0, 0], ["Sr", "1a", -0.0042, 0, 0.5164], ["Sr", "1b", 0.0081, 0.5, 0.0147], ["Ca", "1a", 0.479, 0, 0.99], ["Ca", "1a", 0.479, 0, 0.5006], ["Ca", "1b", 0.0204, 0.5, 0.5254], ["Ca", "1b", 0.4943, 0.5, 0.5388], ["Ca", "1b", 0.5006, 0.5, 0.0127], ["Mn", "2c", 0.2541, 0.249, 0.2619], ["Mn", "2c", 0.252, 0.2515, 0.7613], ["Mn", "2c", 0.7408, 0.2655, 0.267], ["Mn", "2c", 0.7461, 0.2491, 0.7603], ["O", "1a", 0.2215, 0, 0.2781], ["O", "1a", 0.2689, 0, 0.7465], ["O", "1a", 0.7289, 0, 0.7918], ["O", "1b", 0.2389, 0.5, 0.769], ["O", "1b", 0.286, 0.5, 0.2449], ["O", "1b", 0.6931, 0.5, 0.289], ["O", "1b", 0.7621, 0.5, 0.7238], ["O", "2c", 0.2279, 0.2357, 0.0119], ["O", "2c", 0.2856, 0.267, 0.5111], ["O", "2c", 0.5003, 0.2735, 0.7949], ["O", "2c", 0.5037, 0.1977, 0.2315], ["O", "2c", 0.7146, 0.2062, 0.5089], ["O", "2c", 0.775, 0.264, 0.0167], ["O", "2c", 0.9949, 0.2737, 0.2957], ["O", "2c", 0.9998, 0.2416, 0.7354]], "relaxed_in": "r²SCAN+U (U = 1.7 eV on Mn)", "starting_structure": "a calculated one from the Materials Project"}, "values": {"filled_shells": {"Mn 3d": {"electrons_per_atom": 4.8, "centre_eV": -4.68, "lower_mark_eV": -6.4, "upper_mark_eV": -1.7}, "O 2p": {"electrons_per_atom": 5.1, "centre_eV": -3.33, "lower_mark_eV": -6.0, "upper_mark_eV": -1.4}}, "states_at_the_fermi_level_per_eV_per_atom": 0.058, "mean_states_per_eV_per_atom_in_ranges_from_the_fermi_level": {"−1.5 to 0 eV": 0.31, "−0.3 to 0 eV": 0.061, "0 to 0.3 eV": 0.065, "0 to 1.5 eV": 0.13}, "shares_at_the_fermi_level_percent": {"Mn 3d": 57, "O 2p": 34, "Ca 3d": 1, "the rest": 8}, "states_at_the_fermi_level_per_eV_per_atom_of_its_element": {"Sr 4d": 0.003, "Ca 3d": 0.002, "Mn 3d": 0.16, "O 2p": 0.033}}, "ground_state": {"method": "r²SCAN+U", "program": "our DFT code", "energy_above_hull_meV_per_atom": 50, "magnetic_order": "ferrimagnetic", "kind_of_order_is_decided_in_this_method": false}, "notes_on_the_results": {"notes": ["Within 1.5 eV of the Fermi level the density of states, per eV and atom and averaged over about 0.1 eV, is highest (1.20) at the lower end of that range. Within 1.5 eV of the Fermi level it is lowest (0.004) at −0.60 eV.", "The remaining notes are on the crystal's structure and ground state.", "The magnetic order is undecided, since the lowest states are too close to rank with confidence.", "The electrons with a U may settle in several states, and this is the lowest that a search found in this cell.", "The crystal comes out as a metal with its U, which suits insulators: a U favours moments, and an order of charges or orbitals that would open a gap can be missed."]}, "run_times": {"this_property": ["Our DFT code, r²SCAN+U single point with density of states, 2 runs (39 atoms, 5×5×5 k-mesh, 9×9×9 k-mesh for the density of states, spin-polarised): 15 to 17 min each on 16 vCPUs (AMD EPYC).", "Of these, the runs added for the analysis of the shells (methods run: r²SCAN+U) used 4.0 vCPU-hours.", "Of these, the runs added for the analysis of the Fermi level (methods run: r²SCAN+U) used 4.6 vCPU-hours.", "A calculation may also rest on runs that weren't added for it."]}}